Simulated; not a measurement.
{"formula": "K2MnBr6", "space_group": "P2_1/c", "property": "magnetic ordering temperature, exchange couplings and magnons", "method": {"name": "r²SCAN+U+rVV10 (U = 1.7 eV on Mn) fit to collinear orders' energies, with a classical Monte Carlo", "program": "The DFT code and UppASD 6.0.2", "known_error": "On oxides and fluorides with a U it was mostly too low, and came within a quarter of the measured ordering temperature for 7 of 9 in our first test but only 1 of 11 in a second, where it gave 0.1 to 2 times the measured one, and it was far too high for a ferromagnetic iodide."}, "notes": ["The couplings are from the energies of collinear orders, with the relaxed crystal held. 13 runs were made, in cells of up to 36 atoms. The k-meshes have 16 to 36 points.", "The Curie–Weiss temperature is much rougher than an ordering temperature, and can have the wrong sign where couplings compete.", "A coupling's neighbours are the number of such pairs that an atom of its first site has, on average.", "With the same couplings, quantum spins S would have mean-field and Curie–Weiss temperatures (S + 1)/S times as large as these classical ones.", "With a U the couplings and magnons may still be too strong. Classical spins order too low, which can hide that in the temperature.", "The remaining notes are on the crystal's structure and ground state.", "In our tests on five chlorides and bromides, the gap in r²SCAN with a U was up to 1.5 eV too narrow.", "r²SCAN+U+rVV10 can choose the wrong magnetic order, or give one to a crystal that really has none."], "caution": "Some of these results are doubtful; see the notes after them.", "structure": {"cell": {"a": 7.072, "b": 7.08, "c": 12.717, "beta": 124.42}, "sites": [["K", "4e", 0.239, 0.0262, 0.7505], ["Mn", "2a", 0, 0, 0], ["Br", "4e", 0.1995, 0.2195, 0.4911], ["Br", "4e", 0.2644, 0.7088, 0.4846], ["Br", "4e", 0.2652, 0.5069, 0.7361]], "relaxed_in": "r²SCAN+U+rVV10 (U = 1.7 eV on Mn)", "starting_structure": "a guess, made by putting other elements into another crystal's structure, and relaxing or resizing it with learned potentials"}, "values": {"curie_temperature_K": 12, "mean_field_temperature_K": 16, "curie_weiss_temperature_K": 16, "model_keeps_the_order": true, "magnon_bandwidth_meV": 4.0, "spin_wave_stiffness_meV_Å2": 23, "exchange_stiffness_pJ_per_m": 0.1, "mean_spins_with_what_they_induce_μB": {"Mn": 3.0}, "chief_couplings": [{"pair": "Mn–Mn", "distance_Å": 7.08, "neighbours": 2, "J_meV": 0.53}, {"pair": "Mn–Mn", "distance_Å": 7.08, "neighbours": 2, "J_meV": 0.45}, {"pair": "Mn–Mn", "distance_Å": 7.22, "neighbours": 4, "J_meV": 0.27}, {"pair": "Mn–Mn", "distance_Å": 7.28, "neighbours": 4, "J_meV": 0.25}]}, "ground_state": {"method": "r²SCAN+U+rVV10", "program": "dft", "energy_above_hull_meV_per_atom": 45, "magnetic_order": "ferromagnetic"}, "notes_on_the_results": {"notes": ["They are fitted to E = −Σ J e·e over pairs of unit vectors, so a positive J favours parallel spins. There are 4 couplings, out to 7.3 Å, which take in those of longer bonds. The fit misses the energies by 0.09 meV per spin, where those energies span 3.1 meV per spin. So large a misfit could hide weak couplings that matter, so the results are rough.", "All of one atom's couplings add up to: Mn +4.04 meV.", "In the model this order is stable against every small turn, so no spiral, canting or other order lies lower.", "The magnons are from linear spin-wave theory without anisotropy. Their stiffness is the geometric mean of three principal values that run from 19 to 26 meV Å²."]}, "run_times": {"this_property": ["r²SCAN+U+rVV10 single point, 13 runs (spin-polarised): from 9 s (18 atoms, 36 k-points) to 44 s (36 atoms, 16 k-points) on 16 vCPUs, summing to 5.8 min.", "UppASD, classical Heisenberg Monte Carlo temperature scan with the model's ground state and spin waves (2 spins and 12 couplings per cell, supercells of some thousands of spins): 15 s on 16 vCPUs (Intel Xeon).", "Together these used 96 vCPU-minutes."]}}